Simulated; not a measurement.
{"formula": "AgMg5O6", "space_group": "C2/m", "property": "band gap and magnetic moments under pressure", "method": {"name": "r²SCAN, from cells of slightly less and more volume with the shape and atoms relaxed, at 0 K", "program": "dft", "known_error": "In our tests of r²SCAN on nine mostly stiff crystals without moments, the gap's dE/d ln V was on average 1.0 eV from the measured one and its dE/dP 7 meV per GPa, though a soft crystal's error per GPa can be many times that, and those tests say nothing of a magnet's slopes."}, "notes": ["The remaining notes are on the crystal's structure and ground state.", "r²SCAN can choose the wrong magnetic order, or give one to a crystal that really has none."], "caution": "Some of these results are doubtful; see the notes after them.", "structure": {"cell": {"a": 5.367, "b": 8.988, "c": 5.362, "beta": 112.58}, "sites": [["Ag", "2a", 0, 0, 0], ["Mg", "2d", 0, 0.5, 0.5], ["Mg", "4g", 0, 0.3361, 0], ["Mg", "4h", 0, 0.162, 0.5], ["O", "4i", 0.2742, 0, 0.7247], ["O", "8j", 0.2441, 0.3245, 0.7467]], "relaxed_in": "r²SCAN", "starting_structure": "a calculated one from the Alexandria database"}, "values": {"gap_slope_with_pressure_meV_per_GPa": null, "gap_slope_with_log_volume_eV": null, "least_direct_gap_slope_with_log_volume_eV": 0.6, "log_moment_slope_with_log_volume": 0.11, "hydrostatic_bulk_modulus_GPa": 155}, "ground_state": {"method": "r²SCAN", "program": "dft", "energy_above_hull_meV_per_atom": 86, "band_gap_eV": 0.82, "magnetic_order": "antiferromagnetic"}, "notes_on_the_results": {"notes": ["With 2% less and more volume (steps of 0.02 in ln V), and the shape and atoms relaxed, in the same magnetic order, the pressure changes by +3.25 and −2.96 GPa, which is a bulk modulus of 155 GPa. Each 1% of volume changes a by 0.40%, b by 0.27% and c by 0.40%, and the angles too.", "The r²SCAN gap changes by −15 meV when squeezed and by −3 meV when stretched. Those make no single slope, as the top of the valence bands moves to another k-point when stretched. The squeezed side alone gives a dE/d ln V of 0.73 eV and the stretched side −0.16, and neither counts as a result.", "The least direct gap changes by −15 meV when squeezed and by +10 meV when stretched, so its dE/d ln V is 0.60 eV and its dE/dP is −3.9 meV per GPa.", "The integral of the spin density's size, which is 0.09 μB per atom, changes by −0.22% when squeezed and by +0.23% when stretched, so d ln m/d ln V is 0.11.", "A slope of under 1 eV in the volume is within the method's error, so even its sign is unsure.", "The remaining notes are on the crystal's structure and ground state.", "Without a U, the gap in r²SCAN of a compound with moments on an open d shell can be several times too narrow."]}, "run_times": {"this_property": ["r²SCAN relaxation in a fixed cell, 7 runs (24 atoms, 180 k-points, spin-polarised): from 24 s (2 steps) to 40 s (4 steps) on 16 vCPUs (AMD EPYC), summing to 3.8 min.", "r²SCAN single point with band energies, 3 runs (24 atoms, 180 k-points, spin-polarised): from 19 s (bands at 55 k-points) to 24 s (bands at 58 k-points) on 16 vCPUs (AMD EPYC), summing to 64 s.", "Together these used 78 vCPU-minutes."]}}